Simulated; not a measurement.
{"formula": "TiVSe3", "space_group": "R-3", "property": "Bader charges", "method": {"name": "r²SCAN, with Bader's analysis of the density", "program": "our DFT code", "known_error": "In our tests on over 100 crystals, our DFT code's and VASP's mean charges of an element differed by 0.01 e in the median, and by about 0.3 e at most, in perchlorates, where our DFT code's match a calculation with all the electrons."}, "notes": ["A Bader charge is not an oxidation state: in a salt it's usually smaller, and in an alloy it also counts how the atoms share the space.", "Our own script averages the atoms' charges, and gives any maximum of the density on a bond between two like atoms of a non-metal or metalloid to those atoms.", "The remaining notes are on the crystal's structure and ground state.", "r²SCAN can choose the wrong magnetic order, or give one to a crystal that really has none."], "caution": "The crystal's structure or ground state is in some doubt; see the notes after the results.", "values": {"mean_charges_e": {"Ti": 1.68, "V": 1.29, "Se": -0.99}, "mean_basin_volumes_Å3": {"Ti": 9.8, "V": 11.2, "Se": 27.4}}, "structure": {"cell": {"a": 6.389, "c": 17.527}, "sites": [["Ti", "6c", 0, 0, 0.1685], ["V", "6c", 0, 0, 0.3366], ["Se", "18f", -0.0042, 0.3262, 0.2495]], "relaxed_in": "r²SCAN", "starting_structure": "a calculated one from the Alexandria database"}, "ground_state": {"method": "r²SCAN", "program": "our DFT code", "energy_above_hull_meV_per_atom": 44, "magnetic_order": "antiferromagnetic"}, "notes_on_the_results": {"notes": ["The remaining notes are on the crystal's structure and ground state.", "Calculated moments can open a gap as narrow as this crystal's in one that is really a metal, as r²SCAN's do in TaSe₂, though a real gap may also be wider."]}, "run_times": {"this_property": ["Our DFT code, r²SCAN single point with Bader charges (20 atoms, 108 k-points, spin-polarised): 50 s on 16 vCPUs (Intel Xeon)."]}}